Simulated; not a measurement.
{"formula": "KLiPu2S4", "space_group": "Cmcm", "property": "refractive index and optical absorption", "method": {"name": "r²SCAN by independent particles, moved to HSE06's gap, without excitons, local fields, phonons or spin–orbit coupling", "program": "dft", "known_error": "In our test on PbTe, whose gap spin–orbit coupling nearly closes, this method falsely made it a solar cell of 28% efficiency."}, "notes": ["Spin–orbit coupling, which is left out, splits a partly filled f shell, and may change the gap and this spectrum markedly.", "The onsets share the error of HSE06's gap. We have no test on such magnets, and in our tests on four magnetic dioxides of actinides HSE06 missed the measured gap by 0.3 eV on average.", "The remaining notes are on the crystal's structure and ground state.", "A partly filled 5f shell has several states in r²SCAN, and a calculation can end in one that is up to 0.1 eV per atom above the lowest, with another gap and another ranking of the magnetic orders.", "r²SCAN puts the filled 5f levels of plutonium too high and the empty ones too low, so the real gap may be much wider than r²SCAN's.", "With spin–orbit coupling a gap in r²SCAN is usually too narrow, so it needn't be nearer the real one than the gap without.", "r²SCAN can choose the wrong magnetic order, or give one to a crystal that really has none."], "caution": "Some of these results are doubtful; see the notes after them.", "structure": {"cell": {"a": 4.108, "b": 13.733, "c": 14.043}, "sites": [["K", "4c", 0, 0.1089, 0.25], ["Li", "4c", 0, 0.8371, 0.25], ["Pu", "8f", 0, 0.3683, 0.0595], ["S", "4a", 0, 0, 0], ["S", "4c", 0, 0.4284, 0.25], ["S", "8f", 0, 0.2588, 0.6091]], "relaxed_in": "r²SCAN", "starting_structure": "a calculated one from the Alexandria database"}, "values": {"refractive_index_at_long_wavelengths": 2.39, "electronic_permittivity": 5.73, "refractive_index_at_589_nm": 2.42, "refractive_index_at_589_nm_by_polarisation": {"along a": 2.48, "along b": 2.36, "along c": 2.48}, "birefringence_at_long_wavelengths": 0.166, "birefringence_at_589_nm": 0.118, "abbe_number": null, "onset_of_direct_absorption_at_1_per_μm_eV": 1.67, "onset_above_band_gap_eV": 0.54, "onset_of_direct_absorption_at_10_per_μm_eV": 1.88, "direct_absorption_at_589_nm_per_μm": 12, "efficiency_of_an_ideal_solar_cell_0.5_μm_thick_by_direct_absorption_percent": 18.3}, "ground_state": {"method": "r²SCAN", "program": "dft", "energy_above_hull_meV_per_atom": 3, "magnetic_order": "ferromagnetic"}, "notes_on_the_results": {"notes": ["Spin–orbit coupling takes much of r²SCAN's gap, so this spectrum, which lacks it, may be far from the real one.", "Every transition is moved up by 1.26 eV, which makes the least direct gap 1.57 eV, as in HSE06. The band gap in HSE06 is 1.14 eV, and without phonons nothing is absorbed between the two.", "The transition across r²SCAN's least direct gap, at Γ, is weak: its Kane energy 2|p|²/m is 0.03 eV, as a mean over polarisations (0.00 along a, 0.10 along b and 0.00 along c). The first transition at that point whose mean Kane energy is 1 eV or more lies 2.19 eV higher.", "Some polarisation reaches 1 per μm at 1.58 eV, and at 1.77 eV all of them do, a spread of 0.18 eV. By axis, it is first reached at 1.77 eV along a, 1.58 eV along b and 1.68 eV along c.", "Up to 9 eV, the mean ε₂, smoothed by 0.1 eV, has 5 peaks, of which the lowest in energy and the most prominent are 3.0 at 2.0 eV, 2.7 at 2.6 eV, 3.3 at 4.4 eV and 5.7 at 6.2 eV.", "Light of 589 nm lies above the direct gap, so the index there is the real part of a complex one, which we haven't tested and which can change fast with the wavelength. The mean index doesn't rise from 656 nm to 486, where it is 2.87 and 2.48, so it has no Abbe number.", "Sunlight (AM1.5G) offers 43.0 mA/cm² above the band gap of 1.14 eV, of which a film 500 nm thick on a mirror, with no reflection at its front, absorbs 23.9 by direct transitions. With only the radiative loss of a perfect absorber with that gap, a film's efficiency would be 18.3%. With so indirect a gap a real film also absorbs with a phonon's help, as silicon does, and could be far more efficient. That is as uncertain as the absorption near the edge.", "The shift exceeds the gap that it corrects, so the strength of the absorption near the edge is uncertain. Where that absorption is strong, the index is uncertain too, even at long wavelengths. In a magnet one shift for all transitions is crude, and those within an ion's own shell, which colour many such crystals, are missing. With Pu, spin–orbit coupling could lower the edge by anything from almost nothing to about 1.2 eV, and no value from this spectrum is corrected for that. If p, d or f levels of Pu form a band edge, spin–orbit coupling mixes them, which can brighten a weak or forbidden transition, though not one that parity forbids, and can shrink the spread between polarisations. r²SCAN misplaces the f levels of Pu, so the transitions from or to them are unreliable.", "The remaining notes are on the crystal's structure and ground state.", "The ground state's moments on plutonium are the spins alone, without the orbital moments that spin–orbit coupling brings. The real moments on plutonium, and their order, may be quite different, or they may vanish.", "The gap depends on the magnetic order: on the k-points of the final runs in r²SCAN, an order with opposed spins at +1.2 meV per Pu has a gap about 0.7 eV wider than the given order's."]}, "run_times": {"this_property": ["HSE06 single point with band energies, 2 runs (16 atoms, 24 k-points, bands at 4 k-points, spin-polarised): 11 to 14 min each on 16 vCPUs (Intel Xeon).", "PBEsol+U single point, 2 runs (16 atoms, 12 k-points, spin-polarised): 24 to 45 s each on 4 vCPUs (Intel Xeon).", "PBEsol+U search for the lowest filling of the orbitals (16 atoms, 12 k-points, spin-polarised, light settings): 10 min on 4 vCPUs (Intel Xeon).", "r²SCAN single point with independent-particle optics, 2 runs (16 atoms, 96 k-points, spin-polarised): 1.9 min (1 k-point for the optics, 69 empty bands) and 14 min (121 empty bands, k·p interpolation between the k-points) on 16 vCPUs (Intel Xeon).", "Together these used 12 vCPU-hours."]}}